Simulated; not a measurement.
{"material": "amorphous Ta₄₈Ti₂₆W₂₆ oxide", "nominal_atomic_percent": {"O": 71.43, "Ta": 13.71, "Ti": 7.43, "W": 7.43}, "how_its_cells_were_made": "The learned potential PET-MAD-S 1.6 cooled 6 melts of about 102 atoms (starting temperature 3600 to 4300 K) at 80 to 95 K/ps, with its pressure corrected to DFT's, to 45% of their starting temperature, and then to 300 K in a few ps. VASP, in r²SCAN+rVV10 without spin, then relaxed each glass's atoms and volume at 0 K. Springs kept the hot anions from pairing. So fast a quench leaves more disorder than a real glass has, and the composition may really crystallise or unmix.", "cell": "Number 2 of 6. One cell's values scatter about the glass's.", "atoms_in_the_cell": {"O": 73, "Ta": 14, "Ti": 7, "W": 8}, "structure": {"method": "A learned potential's quench, last relaxed in r²SCAN+rVV10 by our DFT code.", "cubic_cell_side_angstrom": 11.284, "positions_angstrom": {"O": [[0.19, 0.27, 5.85], [5.27, 1.49, 4.14], [7.77, 6.12, 3.04], [5.65, 7.57, 1.7], [7.05, 7.72, 7.54], [3.17, 1.41, 2.11], [3.49, 10.76, 9.43], [10.31, 8.34, 4.15], [9.88, 10.77, 10.54], [11.0, 8.28, 7.22], [10.9, 9.29, 1.63], [9.69, 4.76, 5.44], [7.94, 0.62, 8.57], [8.27, 1.13, 4.36], [5.81, 6.1, 5.6], [5.63, 9.01, 6.0], [7.45, 8.13, 10.95], [0.3, 10.47, 8.57], [5.53, 4.51, 2.47], [8.61, 3.65, 8.51], [6.62, 0.14, 6.33], [7.18, 5.42, 0.63], [4.75, 7.09, 8.26], [10.47, 5.69, 3.28], [0.97, 5.74, 11.16], [6.86, 0.16, 2.4], [8.91, 8.36, 6.21], [8.38, 2.4, 10.67], [2.36, 8.98, 7.89], [9.28, 10.76, 6.6], [11.22, 2.05, 11.25], [1.28, 6.52, 8.19], [1.3, 11.1, 11.04], [3.66, 3.76, 8.6], [7.69, 6.29, 9.3], [9.18, 0.42, 1.62], [0.04, 3.99, 8.86], [4.65, 10.12, 2.89], [6.29, 3.65, 9.76], [10.33, 1.5, 8.75], [0.66, 0.74, 2.03], [5.28, 6.44, 10.54], [10.24, 7.43, 9.59], [7.13, 3.61, 4.56], [7.61, 9.8, 4.75], [5.78, 1.95, 1.14], [0.8, 6.4, 5.47], [1.54, 4.67, 3.48], [8.04, 3.11, 2.0], [10.87, 2.5, 4.14], [9.69, 4.8, 10.56], [1.19, 7.08, 2.3], [2.97, 8.64, 1.3], [10.06, 10.83, 4.03], [9.92, 5.81, 7.76], [6.11, 9.69, 8.66], [6.97, 0.07, 10.96], [0.51, 3.85, 6.23], [3.26, 7.26, 6.02], [1.75, 3.57, 1.2], [8.65, 9.36, 8.51], [8.14, 8.9, 2.26], [3.01, 1.91, 10.58], [5.08, 8.95, 10.73], [4.63, 10.93, 0.62], [5.38, 1.42, 9.26], [3.43, 5.99, 1.54], [4.29, 4.11, 0.04], [1.18, 9.07, 5.52], [1.54, 8.53, 10.31], [9.58, 6.95, 1.09], [6.45, 2.7, 6.95], [9.34, 2.29, 6.39]], "Ta": [[1.72, 1.81, 0.82], [8.29, 10.5, 3.25], [10.87, 10.94, 0.88], [10.73, 7.45, 2.55], [10.57, 9.48, 5.65], [5.36, 10.82, 9.99], [4.86, 0.77, 2.38], [11.28, 5.87, 9.58], [6.23, 7.7, 9.45], [7.48, 9.64, 6.8], [6.71, 1.69, 5.33], [7.24, 2.32, 8.59], [7.64, 1.4, 0.85], [7.75, 7.3, 1.29]], "Ti": [[7.92, 4.78, 10.23], [9.21, 7.49, 8.01], [1.78, 5.42, 1.6], [9.68, 11.01, 8.76], [10.08, 4.04, 7.03], [5.04, 5.6, 0.81], [10.28, 2.82, 9.91]], "W": [[10.17, 1.25, 5.12], [1.58, 7.76, 6.83], [4.58, 9.08, 1.36], [7.21, 4.4, 2.97], [5.06, 7.37, 6.47], [0.24, 4.9, 4.71], [1.77, 10.01, 9.52], [4.36, 2.98, 9.92]]}}, "density": {"method": "The volume that VASP's r²SCAN+rVV10 gave after the learned potential's quench.", "known_error": "It was 4% from the measured density (root mean square) in 45 oxide glasses and dense films.", "g_per_cm3": 6.36}, "thermal_conductivity": {"method": "Calculated by the harmonic theory of Allen and Feldman, in r²SCAN+rVV10 without spin, by our plane-wave PAW DFT code. That relaxed the cell's atoms again at its volume, to 0.003 eV/Å, and found its force constants by perturbation theory, at 500 eV and Γ. They were interpolated to 4×4×4 wavevectors, with the long-ranged forces of the Born charges. A mode's diffusivity sums its couplings to the others by the heat flux, and we gave that sum's delta function a Gaussian's standard deviation of 1.1 meV, which is four spacings of the lower half of the modes. The modes have Bose–Einstein statistics, and the structure is frozen at every temperature. Anharmonicity, the long free paths of sound waves, any electrons' heat and a film's interfaces are left out.", "known_error": "It usually reads low, and it failed its check on films. For about 55 bulk oxide glasses at room temperature, it gave a median 0.8 of the measured value, and 0.65 to 1.1 for eight in ten. About a quarter of those were measured as diffusivities, which we multiplied by our own heat capacities. For 19 oxide and nitride films the median was 0.8 too, but that range was 0.5 to 1.6, and it predicted the changes between one laboratory's films no better than assuming none. In–Zn and In–Ga–Zn oxides read 0.45 to 0.75, and no oxide of Hf or Zr could be checked. Other temperatures are nearly unchecked, and the cold values can be much lower still, as Si₃N₄'s was at 100 K.", "at_300_k_w_per_m_k": 0.615, "along_x_y_and_z_at_300_k_w_per_m_k": [0.543, 0.701, 0.6], "by_temperature_w_per_m_k": {"100 K": 0.31, "150 K": 0.422, "200 K": 0.505, "250 K": 0.567, "300 K": 0.615, "400 K": 0.678, "500 K": 0.715, "600 K": 0.739}}, "dielectric_response": {"method": "Perturbation theory in r²SCAN+rVV10 by our DFT code, on a shifted 2×2×2 mesh, with the ions' part from the harmonic modes at Γ. One soft mode can dominate that part in a cell.", "known_error": "These weren't themselves checked against measurements. In 356 oxide cells both constants were a median 2% above those of a method in VASP, whose static constant erred by about 25% against measured oxides. That one was 1.6 to 1.8 times too high for five of nine films with much La or Zr, and only 0.4 to 0.6 of the four highest measured constants, those of Nb₂O₅, SrTa₂O₆, LaLuO₃ and a bismuth borate.", "electronic_dielectric_constant": 4.28, "static_dielectric_constant": 21.3, "mean_born_charges_e": {"O": -2.33, "Ta": 6.29, "Ti": 5.39, "W": 5.52}}, "run_times": ["r²SCAN+rVV10 relaxation, perturbation theory with a field and Allen–Feldman sums in our DFT code (102 atoms): 632 s on 16 vCPUs (AMD EPYC)."]}